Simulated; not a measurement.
{"formula": "KTl2Cl4", "space_group": "C2/m", "property": "band gap", "method": {"name": "HSE06, without phonons or spin–orbit coupling, but for the values that name the coupling", "program": "dft", "known_error": "In our tests on 150 semiconductors to which it gave 1 to 4 eV, HSE06 missed the measured gap by 0.3 eV on average, and was up to about 1 eV too narrow in ionic ones."}, "notes": ["HSE06's band edges were sought on its k-mesh, at points where the ground state's bands lie at or near their edges, and where its own levels pointed to a narrower gap. So a place that symmetry doesn't fix is usually taken from those bands, and is only rough.", "The change that spin–orbit coupling makes to the gap is from HSE06 made self-consistent with it.", "Coordinates of k are in the reciprocal axes of the conventional cell."], "values": {"band_gap_eV": 2.39, "gap_type": "indirect", "valence_top_at": "zone-boundary point k = (0, 0, 0.5)", "conduction_bottom_at": "Γ", "least_direct_gap_eV": 2.55, "least_direct_gap_at": "near k = (0.19, 0, −0.4)", "band_gap_with_spin_orbit_eV": 2.41, "least_direct_gap_with_spin_orbit_eV": 2.56}, "structure": {"cell": {"a": 12.322, "b": 9.885, "c": 9.467, "beta": 129.09}, "sites": [["K", "4i", 0.3649, 0, 0.5786], ["Tl", "2a", 0, 0, 0], ["Tl", "2c", 0, 0, 0.5], ["Tl", "4e", 0.25, 0.25, 0], ["Cl", "4i", 0.2602, 0, 0.7945], ["Cl", "4i", 0.3192, 0, 0.2341], ["Cl", "8j", 0.0631, 0.1769, 0.3531]], "relaxed_in": "r²SCAN+rVV10", "starting_structure": "a calculated one from the Alexandria database"}, "ground_state": {"method": "r²SCAN+rVV10", "program": "dft", "energy_above_hull_meV_per_atom": 67, "band_gap_eV": 1.73, "band_gap_with_spin_orbit_eV": 1.74, "magnetic_order": "none"}, "run_times": {"this_property": ["HSE06 single point with band energies, 2 runs (14 atoms): 30 s (12 k-points, bands at 2 k-points) and 50 s (3×3×3 k-mesh, bands at 7 k-points) on 16 vCPUs (Intel Xeon).", "HSE06+SOC single point with band energies (14 atoms, 12 k-points, bands at 2 k-points): 2.0 min on 32 vCPUs (Intel Xeon).", "Together these used 87 vCPU-minutes."]}}